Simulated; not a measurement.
{"formula": "NaLi2LaCl6", "space_group": "R3", "property": "refractive index and optical absorption", "method": {"name": "r²SCAN by independent particles, moved to HSE06's gap, without excitons, local fields, phonons or spin–orbit coupling", "program": "dft", "known_error": "In our tests on 54 crystals with direct gaps over 1.2 eV, it missed the refractive index measured below the gap by 3% on average, while Abbe numbers were about a quarter too high, and absorption near the edge was often only half the measured."}, "notes": ["r²SCAN misplaces the f levels of La, so the transitions from or to them are unreliable.", "The onsets rest on HSE06's gap, which is too narrow in such halides, and leave out excitons, which lower a real edge and so take back part of that error. In our tests on five, that gap lay from 1.5 eV under the measured edge of absorption to 0.3 above it.", "The remaining notes are on the crystal's structure and ground state.", "The gap of a halide in r²SCAN is typically 25 to 35% too narrow, by our tests."], "structure": {"cell": {"a": 6.775, "c": 18.099}, "sites": [["Na", "3a", 0, 0, 0], ["Li", "3a", 0, 0, 0.2069], ["Li", "3a", 0, 0, 0.7055], ["La", "3a", 0, 0, 0.5022], ["Cl", "9b", 0.0489, 0.3417, 0.7752], ["Cl", "9b", 0.0499, 0.707, 0.2749]], "relaxed_in": "r²SCAN", "starting_structure": "a calculated one from the Alexandria database"}, "values": {"refractive_index_at_long_wavelengths": 1.67, "electronic_permittivity": 2.79, "refractive_index_at_589_nm": 1.69, "refractive_index_at_589_nm_by_polarisation": {"across c": 1.69, "along c": 1.68}, "birefringence_at_long_wavelengths": 0.012, "birefringence_at_589_nm": 0.013, "abbe_number": 49, "onset_of_direct_absorption_at_1_per_μm_eV": 6.63, "onset_above_band_gap_eV": 0.11, "onset_of_direct_absorption_at_10_per_μm_eV": 6.74, "direct_absorption_at_589_nm_per_μm": 0, "efficiency_of_an_ideal_solar_cell_0.5_μm_thick_by_direct_absorption_percent": 0.0}, "ground_state": {"method": "r²SCAN", "program": "dft", "energy_above_hull_meV_per_atom": 52, "magnetic_order": "none"}, "notes_on_the_results": {"notes": ["Every transition is moved up by 1.62 eV, which makes the least direct gap 6.59 eV, as in HSE06. The band gap in HSE06 is 6.52 eV, and without phonons nothing is absorbed between the two.", "The transition across r²SCAN's least direct gap, at Γ, is weak: its Kane energy 2|p|²/m is 0.02 eV, as a mean over polarisations (0.00 across c and 0.06 along c). The first transition at that point whose mean Kane energy is 1 eV or more lies 1.05 eV higher.", "The polarisations' onsets lie close together: their spread, from where one reaches 1 per μm to where all do, is 0.03 eV.", "Up to 14 eV, the mean ε₂, smoothed by 0.1 eV, has peaks of 1.2 at 6.9 eV, 3.0 at 7.9 eV, 4.3 at 9.8 eV and 3.5 at 10.9 eV."]}, "run_times": {"this_property": ["HSE06 single point with band energies (10 atoms, 25 k-points, bands at 3 k-points): 14 s on 16 vCPUs (Intel Xeon).", "r²SCAN single point with independent-particle optics (10 atoms, 4×4×4 k-mesh, 91 bands, k·p interpolation between the k-points): 60 s on 4 vCPUs (Intel Xeon).", "r²SCAN single point with independent-particle optics (10 atoms, 4×4×4 k-mesh, 1 k-point for the optics, 38 empty bands): 22 s on 4 vCPUs (Intel Xeon).", "Together these used 9.2 vCPU-minutes."]}}